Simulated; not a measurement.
{"material": "GaN with Mg on 8.33% of the cation sites and Ti on 8.33% of the cation sites, as a (0001) film at +2% biaxial strain", "series": ["GaN with 4 Mg on cation sites and 4 Ti on cation sites, in a cell of 48 formula units, as a film: the strain changes", "GaN with 4 X on cation sites and 4 Ti on cation sites, in a cell of 48 formula units, as a film at +2% strain: the element X changes", "GaN with 4 Mg on cation sites and 4 X on cation sites, in a cell of 48 formula units, as a film at +2% strain: the element X changes", "GaN with n Mg on cation sites and n Ti on cation sites, in a cell of 48 formula units, as a film at +2% strain: the number n changes"], "method": "Plane-wave PAW DFT in our DFT code, with static nuclei, in a neutral periodic cell of 48 formula units, Ga40Mg4Ti4N48. Structures were searched with the learned potential PET-MAD, which also proposed the steps, and relaxed on r²SCAN+rVV10's forces at the k-point (¼, ¼, ¼). Values in r²SCAN, PBEsol and LDA are each relaxed again in that functional, on its own lattice, and HSE06's are single points on the r²SCAN+rVV10 structures. Energies, gaps and charges are taken on four k-points that include Γ, after a search for lower electronic states, which also tries spin in the main method, and in the others if the gap is narrow. A gap is between the last filled and the first empty level there, a defect's included. The smooth cutoff is centred at 570 eV, or 510 eV in HSE06. The film is a bulk cell with no surfaces, whose plane is held at this strain from the same composition's stress-free wurtzite phase (positive is tensile). Its height is free. The cations are in one fixed quasi-random arrangement. Coordinations are Hoppe's effective ones, with their weighted bond lengths. The dopants' and vacancies' sites aren't searched again in the reversed state, so it can differ in energy. Uniform reversal is a climbing elastic band on which the columns of atoms along c are held in step. The atoms are otherwise free. A barrier is its top over the starting state. That top wasn't tested for a second unstable direction, so a lower way may lie beside it. The polarisation is half the charge that a reversal moves along c, by Berry phases. Those phases, and the images' and the reversed state's energies, are at (¼, ¼, ¼). The steepest slope is the field along c at which the band's own path would run downhill throughout. Nothing is relaxed in a field, so it only estimates the intrinsic coercive field. Real films switch by nuclei and moving walls, at lower fields. The free path holds no atoms, and its barrier depends on the cell's size. It was searched with PET-MAD, on which its way between the saddles rests. The other methods have only the saddle that is highest in the main one.", "known_errors": ["The checks against measurements give mean differences, for r²SCAN+rVV10 unless another method is named. Our marks were set beforehand. A value's is in brackets, and changes between compositions or stresses have to be within 50% of their size, with 80% going the right way.", "The polarisation, against the remanent one of AlScN, AlBN, AlYN, AlGdN, GaScN and ZnMgO films: 7% off on 15 values (mark 10%); the changes are 37% off; 6 of 6 go the right way. This met our marks.", "The steepest slope of a uniform reversal's energy against its polarisation, in stress-free cells, against alloy films' coercive fields: 4.0 times as large on 9 values (mark 50%). This missed our marks. In clamped AlScN it's 6 times. Films switch by nuclei and moving walls.", "That slope's relative changes, against those of coercive fields: the changes are 39% off; 12 of 14 go the right way. This met our marks.", "Barriers have no measured values. Other dopants weren't checked, nor the effects of vacancies.", "VASP's r²SCAN+rVV10 differs by 1% on 6 barriers (of 228 meV per formula unit on average).", "In undoped crystals, on 24 barriers (of 409 meV per formula unit on average), the differences from the RPA are 3% for r²SCAN+rVV10, 4% for r²SCAN, 8% for PBEsol, 4% for LDA and 2% for HSE06.", "The free path is searched twice, the second time harder, and the lower sound one is kept. ", "Our DFT code warns that the Berry phases' mesh is coarse, but 2×2×4 k-points changed 7 polarisations by 0.2% at most.", "Another quasi-random arrangement of the dopants changed 12 uniform barriers by 4% on average, and 19 meV per formula unit at most."], "starting_state": {"r²SCAN+rVV10": {"a_A": 3.268, "c_A": 5.109, "c_over_a": 1.563, "mean_u": 0.3847, "least_and_most_buckling_of_a_column_A": [0.52, 0.63], "volume_per_cation_site_A3": 23.63, "by_element": {"Ga": {"coordination": 4.0, "bond_A": 1.964, "bader_charge_e": 1.65}, "Mg": {"coordination": 4.0, "bond_A": 2.072, "bader_charge_e": 1.7}, "Ti": {"coordination": 3.9, "bond_A": 1.943, "bader_charge_e": 2.05}, "N": {"coordination": 3.9, "bond_A": 1.969, "bader_charge_e": -1.69}}, "mean_stress_in_the_plane_GPa": 7.5}, "gap_eV": {"r²SCAN+rVV10": 2.11, "HSE06": 3.0}}, "uniform_reversal": {"by the layered hexagonal structure": {"motion": "Each buckled layer flattens, and buckles the other way.", "barrier_meV_per_formula_unit": {"r²SCAN+rVV10": 355.2, "r²SCAN": 359.7, "PBEsol": 335.9, "LDA": 348.0, "HSE06": 365.1}, "polarisation_uC_per_cm2": {"r²SCAN+rVV10": 123.0, "r²SCAN": 122.8, "PBEsol": 122.7, "LDA": 124.9}, "steepest_slope_as_a_field_there_and_back_MV_per_cm": {"r²SCAN+rVV10": [28.4, 27.5], "r²SCAN": [28.8, 27.8], "PBEsol": [26.9, 26.0], "LDA": [28.2, 27.2]}, "reversed_state's_energy_meV_per_formula_unit": {"r²SCAN+rVV10": 3.0, "r²SCAN": 3.0, "PBEsol": 2.7, "LDA": 2.7}, "r²SCAN+rVV10": {"anions'_mean_travel_against_the_cations_A": 1.177, "effective_charge_of_an_anion_over_that_travel_e": -3.08, "images": {"charge_switched_uC_per_cm2": [0.0, 7.4, 20.5, 38.5, 61.8, 90.6, 122.0, 154.6, 185.6, 210.8, 228.6, 239.5, 246.0], "energy_meV_per_formula_unit": [0.0, 16.7, 64.1, 136.4, 230.8, 319.6, 355.3, 317.2, 220.4, 120.7, 53.6, 16.5, 3.0], "largest_force_left_eV_per_A": 0.05}}, "top": {"r²SCAN+rVV10": {"a_A": 3.268, "c_A": 4.749, "c_over_a": 1.453, "mean_u": 0.4994, "least_and_most_buckling_of_a_column_A": [0.0, 0.01], "volume_per_cation_site_A3": 21.97, "by_element": {"Ga": {"coordination": 3.3, "bond_A": 1.901, "bader_charge_e": 1.7}, "Mg": {"coordination": 3.7, "bond_A": 2.015, "bader_charge_e": 1.7}, "Ti": {"coordination": 3.9, "bond_A": 1.932, "bader_charge_e": 2.06}, "N": {"coordination": 3.4, "bond_A": 1.911, "bader_charge_e": -1.73}}, "mean_stress_in_the_plane_GPa": -9.4}, "gap_eV": {"r²SCAN+rVV10": 1.83, "HSE06": 2.75}}}}, "lowest_free_path_found": {"search": "PET-MAD relaxed 10 paths, towards 1 reversed state. The one that was kept, by its r²SCAN+rVV10 top, began as the route by the layered hexagonal structure, taken by single columns. It has 20 high summits in PET-MAD, of which r²SCAN+rVV10 refined 2.", "barrier_meV_per_formula_unit": {"r²SCAN+rVV10": 92.8, "r²SCAN": 88.4, "PBEsol": 86.7, "LDA": 92.1, "HSE06": 86.6}, "r²SCAN+rVV10": {"barrier_eV_per_cell": 4.45, "barrier_over_the_lowest_uniform_one": 0.26, "columns_at_the_top": {"under a fifth of the way": 13, "on their way": 1, "over four fifths of the way": 10}}, "top": {"r²SCAN+rVV10": {"a_A": 3.268, "c_A": 5.17, "c_over_a": 1.582, "mean_u": 0.483, "least_and_most_buckling_of_a_column_A": [-0.65, 0.65], "volume_per_cation_site_A3": 23.91, "by_element": {"Ga": {"coordination": 3.9, "bond_A": 1.956, "bader_charge_e": 1.66}, "Mg": {"coordination": 3.9, "bond_A": 2.066, "bader_charge_e": 1.7}, "Ti": {"coordination": 4.0, "bond_A": 1.939, "bader_charge_e": 2.05}, "N": {"coordination": 3.9, "bond_A": 1.961, "bader_charge_e": -1.7}}, "mean_stress_in_the_plane_GPa": 5.6}, "gap_eV": {"r²SCAN+rVV10": 2.0, "HSE06": 2.87}}}, "changes": {"from": "GaN with Mg on 8.33% of the cation sites and Ti on 8.33% of the cation sites, as a (0001) film at 0% biaxial strain", "the barrier to uniform reversal by the layered hexagonal structure, in meV per formula unit": {"r²SCAN+rVV10": -100.8, "r²SCAN": -94.7, "PBEsol": -96.2, "LDA": -102.8, "HSE06": -96.1, "methods_agree_on_the_sign": "yes"}, "the barrier on the lowest free path found, in meV per formula unit": {"r²SCAN+rVV10": -11.0, "r²SCAN": -9.8, "PBEsol": -10.2, "LDA": -11.2, "HSE06": -9.3, "methods_agree_on_the_sign": "yes"}, "the polarisation that reverses by the layered hexagonal structure, in μC/cm²": {"r²SCAN+rVV10": -7.9, "r²SCAN": -7.6, "PBEsol": -7.9, "LDA": -8.3, "methods_agree_on_the_sign": "yes"}}, "r²SCAN+rVV10_structure_at_the_top_by_the_layered_hexagonal_structure": {"cell_A": [[9.805, 0.0, 0.0], [0.0, 11.321, 0.0], [0.0, 0.0, 9.499]], "fractional_positions": {"Ga": "0.0044 0.9989 0.9744; 0.1693 0.2462 0.9733; 0.0005 0.1654 0.2204; 0.1687 0.4143 0.2182; 0.9951 0.9986 0.4684; 0.1639 0.2494 0.4691; 0.9994 0.1665 0.7221; 0.1635 0.4121 0.7228; 0.0021 0.5001 0.9717; 0.1674 0.7533 0.9553; 0.0029 0.6682 0.2217; 0.1676 0.9179 0.2353; 0.9968 0.4996 0.4705; 0.1641 0.7496 0.4877; 0.9990 0.6661 0.7213; 0.1643 0.9211 0.7083; 0.3319 0.9991 0.9744; 0.4959 0.2505 0.9577; 0.3355 0.1668 0.2363; 0.4966 0.4140 0.2163; 0.5036 0.2502 0.4845; 0.3326 0.1626 0.7069; 0.3315 0.5006 0.9512; 0.4984 0.7504 0.9544; 0.4999 0.9195 0.2210; 0.5045 0.7518 0.4889; 0.5024 0.9212 0.7219; 0.8341 0.2522 0.9663; 0.6630 0.1668 0.2066; 0.6689 0.9996 0.4681; 0.8304 0.2472 0.4756; 0.6668 0.1635 0.7348; 0.8360 0.4169 0.7218; 0.6653 0.5007 0.9557; 0.8364 0.7481 0.9710; 0.8331 0.9193 0.2067; 0.6674 0.5000 0.4868; 0.8339 0.7529 0.4718; 0.6733 0.6704 0.7216; 0.8344 0.9185 0.7363", "Mg": "0.3354 0.9989 0.4686; 0.5006 0.4150 0.7263; 0.3329 0.6699 0.7233; 0.6649 0.9996 0.9743", "Ti": "0.3323 0.6665 0.2225; 0.3320 0.4989 0.4888; 0.8327 0.4149 0.2206; 0.6662 0.6667 0.2214", "N": "0.0003 0.0002 0.2205; 0.1665 0.2493 0.2215; 0.9974 0.1664 0.4679; 0.1625 0.4173 0.4668; 0.9985 0.0026 0.7219; 0.1651 0.2480 0.7204; 0.9992 0.1674 0.9741; 0.1679 0.4155 0.9729; 0.0015 0.4990 0.2211; 0.1695 0.7498 0.2228; 0.9983 0.6648 0.4638; 0.1582 0.9129 0.4681; 0.9998 0.4995 0.7207; 0.1588 0.7543 0.7202; 0.0035 0.6651 0.9784; 0.1673 0.9159 0.9752; 0.3327 0.0014 0.2232; 0.4993 0.2510 0.2222; 0.3330 0.1753 0.4722; 0.5012 0.4194 0.4717; 0.3325 0.9972 0.7198; 0.5005 0.2422 0.7199; 0.3334 0.1654 0.9705; 0.4971 0.4199 0.9696; 0.3321 0.4996 0.2347; 0.5002 0.7496 0.2222; 0.3351 0.6676 0.4620; 0.5086 0.9124 0.4664; 0.3240 0.4978 0.7035; 0.5098 0.7522 0.7214; 0.3321 0.6643 0.9816; 0.4924 0.9114 0.9759; 0.6675 0.0013 0.2187; 0.8333 0.2507 0.2195; 0.6673 0.1661 0.4679; 0.8312 0.4153 0.4566; 0.6701 0.9998 0.7228; 0.8332 0.2526 0.7223; 0.6666 0.1762 0.9726; 0.8333 0.4201 0.9856; 0.6640 0.4981 0.2208; 0.8334 0.7500 0.2204; 0.6687 0.6645 0.4560; 0.8326 0.9156 0.4691; 0.6760 0.5054 0.7221; 0.8364 0.7512 0.7222; 0.6661 0.6663 0.9867; 0.8413 0.9120 0.9731"}}, "run_times": ["one route's r²SCAN+rVV10 relaxations and elastic bands in our DFT code, with starts and steps from PET-MAD (96 atoms): 776 s on 8 vCPUs (AMD EPYC 9755).", "a search for paths with PET-MAD, and its r²SCAN+rVV10 saddles in our DFT code, 2 runs (96 atoms): 2,157 to 5,227 s each on 16 vCPUs (Intel Xeon 6975P-C, Intel Xeon Platinum 8488C).", "r²SCAN+rVV10 single points in our DFT code, with a search for lower electronic states and Bader charges (96 atoms): 637 s on 8 vCPUs (AMD EPYC 9755).", "the phases, bands and saddle relaxed again in r²SCAN, in our DFT code, with steps from PET-MAD (96 atoms): 558 s on 8 vCPUs (AMD EPYC 9755).", "r²SCAN single points in our DFT code, with a search for lower electronic states (96 atoms): 413 s on 8 vCPUs (AMD EPYC 9755).", "the phases, bands and saddle relaxed again in PBEsol, in our DFT code, with steps from PET-MAD (96 atoms): 468 s on 8 vCPUs (AMD EPYC 9755).", "PBEsol single points in our DFT code, with a search for lower electronic states (96 atoms): 83 s on 8 vCPUs (AMD EPYC 9755).", "the phases, bands and saddle relaxed again in LDA, in our DFT code, with steps from PET-MAD (96 atoms): 342 s on 8 vCPUs (AMD EPYC 9755).", "LDA single points in our DFT code, with a search for lower electronic states (96 atoms): 68 s on 8 vCPUs (AMD EPYC 9755).", "HSE06 single points in our DFT code, with a search for lower electronic states (96 atoms): 32 s on one H100.", "r²SCAN+rVV10 single points in our DFT code, with a search for lower electronic states and Berry phases (96 atoms): 738 s on 8 vCPUs (AMD EPYC 9755).", "r²SCAN single points in our DFT code, with a search for lower electronic states and Berry phases (96 atoms): 663 s on 8 vCPUs (AMD EPYC 9755).", "PBEsol single points in our DFT code, with a search for lower electronic states and Berry phases (96 atoms): 210 s on 8 vCPUs (AMD EPYC 9755).", "LDA single points in our DFT code, with a search for lower electronic states and Berry phases (96 atoms): 141 s on 8 vCPUs (AMD EPYC 9755)."]}